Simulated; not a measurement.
{"formula": "Mo3Al8", "space_group": "C2/m", "property": "dilute substitutional solute", "of": {"solute": "Se"}, "method": {"name": "r²SCAN supercell, relaxed in a fixed cell and corrected for its strain", "program": "dft", "known_error": "In pure non-magnetic metals, plain r²SCAN missed 22 measured heats of solution by 0.13 eV on average and up to 0.5, 32 changes of volume by 0.6 Å³ and up to 3.8, with transition metals' the worst, and 18 bindings with a vacancy by 0.07 eV and up to 0.2, and all three heats at saturation were 0.3 to 0.7 eV too high; no compound was checked."}, "notes": ["One atom of Se took the place of one of Al or Mo in a supercell of 66 atoms that repeats every 9.9 Å, and the atoms were relaxed in the fixed cell. Each of six unlike sites was calculated.", "An element's sites are numbered in the order in which the structure lists them."], "caution": "Some of these results are doubtful; see the notes after them.", "values": {"heat_of_solution_from_its_element_eV": null, "heat_of_solution_at_saturation_eV": null, "change_of_volume_Å3_per_solute_atom": null}, "structure": {"cell": {"a": 9.174, "b": 3.632, "c": 10.027, "beta": 100.9}, "sites": [["Mo", "2a", 0, 0, 0], ["Mo", "4i", 0.0947, 0, 0.6595], ["Al", "4i", 0.1865, 0, 0.2777], ["Al", "4i", 0.2723, 0, 0.9098], ["Al", "4i", 0.3681, 0, 0.5418], ["Al", "4i", 0.4604, 0, 0.1795]], "relaxed_in": "r²SCAN", "starting_structure": "a calculated one from the Materials Project"}, "ground_state": {"method": "r²SCAN", "program": "dft", "energy_above_hull_meV_per_atom": 0, "magnetic_order": "none"}, "notes_on_the_results": {"notes": ["With the Se on Al3 or Al1 or Al2, a check fails. It seems to shift the Fermi level of so small a supercell, which can make its energy far too high. So the numbers below are only as calculated, and none counts as a value.", "Its heat of solution on Al3 is 1.43 eV, counted from trigonal Se (space group P3_121). That is for the growth of the host that favours the solute most, with a chemical potential, counted from the element at 0 K, of −0.44 eV for Al, in equilibrium with solid Mo₃Al from the Materials Project. The heat would be 1.51 eV on Mo2, 1.73 eV on Al1, 2.21 eV on Al2, 2.25 eV on Mo1 and 2.29 eV on Al4, in the growth that favours each. So those differences needn't be site preferences. The Se prefers the site of Al3 to that of Mo2 by 0.83 eV where the host is grown poorest in Al, and the site of Mo2 to that of Al3 by 0.20 eV where it is poorest in Mo. At saturation the heat on Al3 is 2.81 eV, with chemical potentials, counted from the elements at 0 K, of −1.38 eV for Se and −0.44 eV for Al, in equilibrium with solid Mo₃Al from the Materials Project and solid Al₇Se₁₀ (structure by analogy). That heat depends on how stable solid Al₇Se₁₀ really is, for which only a predicted structure was used. The higher the heat at saturation, the less dissolves.", "With the Se on Al3, relaxing moves the nearest atoms: 7 Al by 0.08 Å outwards on average; 5 Mo by 0.03 Å inwards on average. The Se ends 0.10 Å off the site, and as nearest neighbours has 5 Mo at 2.73 to 3.04 Å and 7 Al at 2.73 to 3.02 Å. By the cell's stress and the host's bulk modulus, each atom of Se would swell the crystal by 2.4 Å³, or 16% of a mean atom's volume. This state has no moments, and no run started with one on the solute.", "On Mo2 the Se would change the volume by +9.5 Å³, ends 0.93 Å off the site, and has 5 Al at 2.44 to 2.93 Å and 1 Mo at 2.64 Å. On Mo1 it would change the volume by +12.1 Å³, ends 0.87 Å off the site, and has 8 Al at 2.41 to 2.76 Å.", "No site between the atoms was calculated. Each cell was relaxed again after the Se had been pushed 0.3 Å off its place, so that no symmetry could hold it. That lowered the cell's energy by 1.57 eV for the lone Se on Mo1, and the results above are for that form. A lower form may still have been missed. Zero-point motion and the entropy of vibrations are left out.", "Only the neutral solute was calculated. The host's bands only touch or overlap slightly, so the real crystal may have a gap, and a charged solute may then cost less.", "The remaining notes are on the crystal's structure and ground state.", "The ground state's bands, in r²SCAN, touch or overlap only slightly, and that functional can close a real gap."]}, "run_times": {"this_property": ["Choice of a supercell: 2 s on 16 vCPUs (AMD EPYC).", "r²SCAN single point, 17 runs: from 21 s (11 atoms, 960 k-points) to 3.7 min (66 atoms, 160 k-points) on 16 vCPUs (AMD EPYC), summing to 28 min.", "r²SCAN relaxation in a fixed cell, 19 runs (66 atoms, 18 k-points): from 23 s (5 steps) to 86 s (12 steps) on 16 vCPUs, summing to 14 min.", "Together these used 11 vCPU-hours.", "Its runs, timed or not, include those on the perfect crystal, but not any shared ones behind its elements' energies and its competing phases."]}}